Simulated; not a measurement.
{"formula": "Fr2KCrH6", "space_group": "Fm-3m", "property": "magnetocrystalline anisotropy and orbital moments", "method": {"name": "r²SCAN with spin–orbit coupling, in the projected form, by second variation", "program": "dft", "known_error": "On insulators with first-row d³ or high-spin d⁵ ions in our tests, it missed the measured anisotropy by up to 0.35 meV per magnetic atom. On eight of those in the DFT code, second variation missed by up to 0.13 meV, which was half of that crystal's measured value, and gave the wrong sign for one with a tiny anisotropy. r²SCAN has no unique form for spins that can tilt. On 60 random magnets with small cells, in the DFT code but with older PAW data and coarser k-meshes, the spin–orbit part in its multicollinear form, which we trust less, differed from the projected form's by a median of 21%, and had the other sign for 6. In the projected form, second variation came within 10% of self-consistent runs for 56 of the 58 of those that had both."}, "notes": ["In the calculated order, spins are opposed in half of the Cr–Cr pairs at 6.40 Å and in all at 9.05 Å. The real crystal's pattern can be another.", "With so heavy an element, second variation can be a third off a self-consistent result.", "The anisotropy is for 0 K, and includes the dipolar energy. We haven't tested the orbital moments against measurements.", "The remaining notes are on the crystal's structure and ground state.", "Nearly all the compounds of Fr from which the hull is built are copies of like elements' compounds, so a missing competing phase is likelier than usual.", "r²SCAN can choose the wrong magnetic order, or give one to a crystal that really has none."], "caution": "The crystal's structure or ground state is in some doubt; see the notes after the results.", "values": {"anisotropy_constant_MJ_per_m3": -0.038, "anisotropy_energy_meV_per_magnetic_atom": -0.044, "easy_plane_at_right_angles_to": "[1 1 −1]", "direction_is_clear_of_the_known_error": false, "orbital_moments_μB": {"spins along [1 1 −1]": {"Cr": -0.028}, "spins along [1 −1 0]": {"Cr": -0.027}}}, "structure": {"cell": {"a": 9.049}, "sites": [["Fr", "8c", 0.25, 0.25, 0.25], ["K", "4a", 0, 0, 0], ["Cr", "4b", 0.5, 0.5, 0.5], ["H", "24e", 0.3045, 0, 0]], "relaxed_in": "r²SCAN", "starting_structure": "a guess, made by putting other elements into another crystal's structure, with its cell estimated from like compounds, by learned potentials and a fit to DFT's volumes"}, "ground_state": {"method": "r²SCAN", "program": "dft", "energy_above_hull_meV_per_atom": 0, "magnetic_order": "antiferromagnetic"}, "notes_on_the_results": {"notes": ["Spin–orbit coupling is added to the collinear state by second variation. In r²SCAN the spin moments within atomic spheres are Cr ±2.20 μB. Without spin–orbit coupling, and on a rough k-mesh, the gap is about 3.3 eV.", "The spins come out lying in the plane at right angles to [1 1 −1]. Along [1 1 −1] they cost 0.044 meV per magnetic atom more, so K = −0.0377 MJ/m³, to within about 0.0004 from the k-points and their smearing. K is less than semilocal functionals usually miss by in an insulator, so which direction is easier isn't settled. The order has less symmetry than the crystal, and this is for the domain whose spins are reversed by the shortest step along [110] and kept by that along [011].", "In meV per magnetic atom, the energy along [1 −1 0] less that along [1 1 −1] is made of −0.0291 from spin–orbit coupling in second variation and −0.0144 from the dipolar fields between the atoms (without a sample's shape). Half the change in each element's spin–orbit energy is Fr −0.0312, K −0.0001, Cr +0.0042, H +0.0000. That splits what two elements cause together equally between them, and would add up to the first part if second order were exact.", "Orbital moments are means over a site's atoms, projected on orthogonalised (Löwdin) atomic orbitals, in second variation, and positive where parallel to the atom's spin.", "The dipolar part is summed over the spin density of the run without spin–orbit coupling. It leaves out each atom's field on itself, taking an atom to be all the points that lie nearest to it.", "In its projected form, r²SCAN sees the spin density only along the direction that is being tested, so a tilt of the spins away from that direction has no exchange field.", "The finest k-mesh has 288 points, with a smearing of 0.05 eV. The directions are compared by their free energies at that smearing. The PAW data and the cutoff, of 561 eV, are the defaults of the DFT code.", "The remaining notes are on the crystal's structure and ground state.", "Without a U, the gap in r²SCAN of a compound with moments on an open d shell can be several times too narrow."]}, "run_times": {"this_property": ["r²SCAN single point (20 atoms, 36 k-points, spin-polarised): 36 s on 4 vCPUs (Intel Xeon).", "NumPy and SciPy, dipolar sum over the spin density: 33 s on 4 vCPUs (Intel Xeon).", "r²SCAN single point with force-theorem magnetic anisotropy, continued from the converged state, 2 runs (20 atoms, 36 k-points, spin-polarised): 1.9 min and 4.4 min (288-point k-mesh for the non-self-consistent bands) on 4 vCPUs (Intel Xeon).", "Together these used 30 vCPU-minutes."]}}